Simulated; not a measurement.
{"property": "adsorption energy", "adsorbate": "GeI4", "adsorbate_name": "germanium tetraiodide", "adsorbate_formula": "GeI4", "surface": "α-cristobalite SiO₂(101) with 4.9 single silanols per nm²", "series": ["Adsorption of compounds of Ge on α-cristobalite SiO₂(101) with 4.9 single silanols per nm², changing the ligands", "Adsorption of the compounds MI4 on α-cristobalite SiO₂(101) with 4.9 single silanols per nm², changing the central atom M"], "definition": "The energy of the slab with one adsorbate, less those of the relaxed clean slab and the free adsorbate, so that a negative one means binding. It has no zero-point, thermal or spin–orbit term.", "method": "Plane-wave PAW DFT, with a dipole correction and Gaussian smearing of 0.01 eV, extrapolated to none. r²SCAN+rVV10 relaxed the slabs at a cutoff of 570 eV with the Γ point. rev-vdW-DF2, RPBE-D3, HSE06-D3 and ωB97M-V are self-consistent single points on those structures, at 510 eV (570 for ωB97M-V). D3 is the dftd3 library's, with zero damping for RPBE and Becke–Johnson damping for HSE06. The free adsorbate is in a box, at Γ. The DFT code's cutoffs are the middle of a smooth edge, and its single points have its search for lower electronic states. The slab's runs have no spin, and that with the adsorbate was tested for a magnetic state.", "slab": "The slab was cut from the bulk crystal, with two sheets of tetrahedra. Its lowest layers are held at the bulk's places, and their cut bonds are capped with H. Its top was annealed with the learned potential PET-MAD-S 1.6, and r²SCAN+rVV10 then chose among several forms. Its cell has 64 O, 32 Si and 16 H, and one adsorbate on one side, which is 0.61 per nm².", "search": "The learned potential PET-MAD with D3 and another learned potential proposed poses from 208 starts and 48 further moves. DFT took a few steps in 10 trials, and went on to relax 4. The search was for the whole molecule, and didn't look for its reactions, whose products may lie much lower. Starts were put in contact, so a barrier may lie between the gas and a structure here.", "known_errors": "Against 14 measured energies of small molecules on hydroxylated silica, r²SCAN+rVV10 failed our check. It missed them by 0.51 eV on average (95% of their mean), mostly binding too strongly, and changes between like cases by 0.30 eV (326%). The other methods' errors in the energies were 83% in rev-vdW-DF2, 78% in RPBE-D3, 101% in HSE06-D3 and 93% in ωB97M-V. All but one of those cases set a powder against the best site of a small patch of glass, which has deep hollows and strained Si. They leave out additions across a Si–O bond, by a rule made after the first results. On quartz, the one crystal, r²SCAN+rVV10's error was 5%. None of those adsorbates had Ge or I. In 76 adsorptions of molecules on silicon and, less often, its oxide and nitride, mostly weak ones, the mean differences from our values corrected to CCSD(T) were 8% (0.05 eV) for r²SCAN+rVV10, 10% for rev-vdW-DF2, 12% for ωB97M-V, 15% for RPBE-D3 and 17% for HSE06-D3. In 70 random cases, two searches that were at least as thorough as this one differed by over 0.05 eV in five (by up to 1.2 eV, or about 50%), and in a sixth only one of them found a minimum with the molecule whole. So a lower structure is missed in a few per cent or more. In 25 cases, 1.3 to 2 times the area moved the energy by 0.02 eV on average (1%), and 0.19 at most. In 27 cases on nine crystalline faces, a slab half as thick again moved it by 0.01 eV on average (1%) and 0.08 at most, but on rutile TiO₂(110) the thickness moved it by up to 0.3 eV (12%).", "adsorption_energy_eV": {"r²SCAN+rVV10": -0.67, "rev-vdW-DF2": -0.57, "RPBE-D3": -0.61, "HSE06-D3": -0.91, "ωB97M-V": -0.72}, "agreement": "The 5 functionals agree on the sign. They span 0.34 eV, or 51% of r²SCAN+rVV10's value.", "log10_of_the_desorption_rate_per_s": {"about": "Only an estimate, which takes the binding energy for the barrier. Its prefactor of 1e16 per second is assumed, and could be off by two or three powers of ten. Each 0.1 eV of error in the energy is about another, and r²SCAN+rVV10 mostly binds too strongly, so the true rate is probably higher, and may lie outside the range. A reaction may come first.", "150 °C": {"r²SCAN+rVV10": 8, "range_over_the_functionals": [5, 9]}, "300 °C": {"r²SCAN+rVV10": 10, "range_over_the_functionals": [8, 11]}}, "in_r²SCAN+rVV10": {"geometry": {"about": "A bond here is a distance within 0.4 Å of the sum of two covalent radii, or 0.3 Å with H.", "binding": "No atom of it is within bonding distance of the surface. It accepts 1 hydrogen bond.", "hydrogen_bonds_ang": [{"surface O–H···I": 2.69}], "height_of_its_lowest_I_over_the_outermost_O_ang": 1.38, "its_most_changed_bonds_free_and_adsorbed_ang": {"Ge–I": [[2.512, 2.538], [2.512, 2.528], [2.512, 2.503], [2.512, 2.508]]}, "largest_move_in_the_slab_but_for_H_ang": {"O": 0.4}, "shortest_distance_to_its_periodic_images_ang": 9.11}, "parts_of_the_energy_eV": {"straining_the_slab": 0.13, "straining_the_adsorbate": 0.02, "joining_the_two_in_those_shapes": -0.82}, "rVV10's_term_within_the_whole_eV": -0.42, "bader_charges_e": {"net_on_the_adsorbate's_atoms": 0.09, "at_its_closest_bonds_before_and_after": {"surface H (which had bonds to 1 O)": [0.62, 0.61], "adsorbate I (which had bonds to 1 Ge)": [-0.25, -0.25]}}, "dipole_of_the_free_adsorbate_debye": 0.01, "shift_of_the_vacuum_level_on_adsorption_eV": -0.27, "vibrations": {"about": "Harmonic and unscaled. The slab is fixed. Modes against the surface are rough, and those under 100 cm⁻¹ aren't listed.", "free_per_cm": [261, 260, 260, 158], "adsorbed_per_cm": [266, 259, 246, 155], "change_of_zero_point_energy_on_adsorption_eV": 0.01}, "other_relaxed_structures": [{"binding": "No atom of it is within bonding distance of the surface. It accepts 1 hydrogen bond.", "energy_from_the_same_zero_eV": -0.63}, {"binding": "No atom of it is within bonding distance of the surface, and it has no ordinary hydrogen bond.", "energy_from_the_same_zero_eV": -0.58}], "structure": {"about": "In Å, from the slab's nearest atom, with z along the outward normal.", "cell_ang": [[12.857, 0.0, 0.0], [-2.052, 12.692, 0.0], [0.0, 0.0, 29.0]], "adsorbate": ["Ge -0.22 -3.04 2.21", "I -2.35 -2.45 1.02", "I -0.69 -3.57 4.61", "I 1.35 -1.05 2.08", "I 1.04 -4.99 1.20"], "nearest_atoms_of_the_slab": ["H 0.00 0.00 0.00", "H 3.01 -3.09 0.01", "H 3.47 -0.32 -0.31", "O 3.32 0.63 -0.33", "O -0.70 -4.07 -1.75", "O -5.69 -2.51 -0.31", "O -0.28 0.50 -0.78", "O -2.31 -5.80 -0.41", "O -3.29 -4.17 -2.18", "O -4.38 -0.80 -1.73", "O 3.42 -2.66 -0.76", "H -2.05 -6.73 -0.34", "Si -1.98 -5.06 -1.82"]}}, "orbital_levels_from_the_vacuum_eV": {"about": "A thin slab's edges differ from a thick crystal's, and may be those of either face. An empty level within 1.2 eV of the vacuum is left out.", "r²SCAN+rVV10": {"clean_slab_over_the_whole_zone": {"highest_filled": -8.31, "lowest_empty": -1.59}, "free_adsorbate": {"highest_filled": -6.95, "lowest_empty": -4.21}, "with_the_adsorbate_on_the_mesh": {"highest_filled": -7.05, "lowest_empty": -4.36, "shares_of_those_on_the_adsorbate": [0.96, 0.95]}}, "HSE06": {"clean_slab_over_the_whole_zone": {"highest_filled": -9.17, "lowest_empty": -1.4}, "free_adsorbate": {"highest_filled": -7.42, "lowest_empty": -3.97}, "with_the_adsorbate_on_the_mesh": {"highest_filled": -7.5, "lowest_empty": -4.08, "shares_of_those_on_the_adsorbate": [0.96, 0.95]}}}, "runs_below": "They are those on the slab with its adsorbate, and any that ran out of memory. The references' had like inputs, and are left out with their warnings. The first steps were stopped after six on purpose, which the DFT code can call a failure.", "run_times": ["relaxations with a learned potential, and not DFT (117 atoms): 19 s on one shared H100.", "search for poses with the learned potential PET-MAD-S 1.6.0 and D3 (117 atoms): 1,343 s on 16 vCPUs (AMD EPYC).", "r²SCAN+rVV10 first steps from several poses in the DFT code, 3 runs (117 atoms): 143 to 686 s each on 8 vCPUs (AMD EPYC, Intel Xeon).", "r²SCAN+rVV10 relaxation, 4 runs (117 atoms): 28 to 157 s each on 8 vCPUs (AMD EPYC).", "r²SCAN+rVV10 forces at displaced structures, for vibrations, in the DFT code (117 atoms): 1,122 s on 8 vCPUs (AMD EPYC).", "run in the DFT code that needed more memory: 108 s on 8 vCPUs (AMD EPYC).", "r²SCAN+rVV10 single point (117 atoms): 139 s on 16 vCPUs (Intel Xeon).", "r²SCAN+rVV10 single point, 2 runs (117 atoms): 160 to 172 s each on 8 vCPUs (AMD EPYC).", "rev-vdW-DF2 and RPBE single points (117 atoms): 53 s on 8 vCPUs (AMD EPYC).", "HSE06 single point (117 atoms): 17 s on one H200.", "ωB97M-V single point (117 atoms): 27 s on one H200."]}